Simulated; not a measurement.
{"formula": "La3In", "space_group": "Pm-3m", "property": "a calculation that gave no result", "of": {"calculation": "magnetocrystalline anisotropy", "settings": {"functional": "r2SCAN", "self-consistent": false}}, "method": {"name": "magnetocrystalline anisotropy, for the crystal as relaxed in r²SCAN", "program": "dft"}, "notes": ["The remaining notes are on the crystal's structure and ground state.", "A real form can lie above another if it is made at high pressure or temperature. DFT can also misrank two forms, as r²SCAN puts rutile above anatase, and hcp Co above bcc."], "caution": "The crystal's structure or ground state is in some doubt; see the notes after the results.", "structure": {"cell": {"a": 5.081}, "sites": [["La", "3c", 0, 0.5, 0.5], ["In", "1a", 0, 0, 0]], "relaxed_in": "r²SCAN", "starting_structure": "a measured one from the Crystallography Open Database"}, "ground_state": {"method": "r²SCAN", "program": "dft", "energy_above_hull_meV_per_atom": 6, "magnetic_order": "ferromagnetic", "kind_of_order_is_decided_in_this_method": false}, "notes_on_the_results": {"notes": ["No orbital moments are given, since the spins' response to spin–orbit coupling could not be solved. By its cubic symmetry the crystal has no anisotropy of second order.", "The remaining notes are on the crystal's structure and ground state.", "The crystal lies 6 meV per atom above another structure of this formula, one built by analogy with a form of Pr₃In, in space group P6_3/mmc.", "The magnetic order is undecided, since the lowest states are too close to rank with confidence. DFT often gives a metal weak moments that the real one lacks, so this one's may not be real."]}, "run_times": {"this_calculation": ["r²SCAN single point with force-theorem magnetic anisotropy, stopped by an error (4 atoms, 500 k-points, spin-polarised): 15 s on 16 vCPUs (AMD EPYC)."]}}